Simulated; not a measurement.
{"formula": "Tl2HfI6", "space_group": "R-3", "property": "relaxed structure and formation energy", "method": {"name": "r²SCAN+rVV10", "program": "our DFT code", "known_error": "On layered crystals in our tests, it missed measured formation enthalpies by 0.08 eV per atom and volumes by 1.9% on average. Its competing phases and elements may have used any of our builds. Put on one zero, their energies agreed within 0.13 meV per atom in nine of ten, but about one magnetic run in fifty ended in another state."}, "notes": ["The values with spin–orbit coupling rest on a further run, with no atom moved. All the others leave it out. In our tests on six compounds, our DFT code and VASP differed by 0.01 eV per atom on average in the coupling's effect on the formation energy.", "The hull is built from a list of measured and predicted phases of these elements, in the same method. Most of those were relaxed by a learned potential and then loosely by DFT, which in a few left the potential's cell as it was.", "In our tests the cohesive energies of 22 transition metals missed by 0.4 eV per atom on average, and a compound carries its elements' errors in proportion.", "Without spin–orbit coupling, which lowers free atoms of Tl, Pb, Bi and Po, the cohesive energy is too high.", "The formation energy is relative to hcp Tl, hcp Hf and solid I₂.", "The gap of a halide in r²SCAN+rVV10 is typically 25 to 35% too narrow, by our tests.", "With spin–orbit coupling a gap in r²SCAN+rVV10 is usually too narrow, so it needn't be nearer the real one than the gap without."], "caution": "Some of these results are doubtful; see the notes after them.", "structure": {"cell": {"a": 8.043, "c": 19.25}, "sites": [["Tl", "6c", 0, 0, 0.2855], ["Hf", "3a", 0, 0, 0], ["I", "18f", 0.0837, 0.3216, 0.085]], "relaxed_in": "r²SCAN+rVV10", "before_relaxation": {"source": "a calculated one, made by putting other elements into a structure from the Materials Project or the Crystallography Open Database and relaxing it with the learned potential PET-OMat", "space_group": "R-3", "cell": {"a": 8.426, "c": 22.46}, "sites": [["Tl", "6c", 0, 0, 0.3326], ["Hf", "3a", 0, 0, 0], ["I", "18f", 0.002, 0.2758, 0.0753]]}}, "values": {"formation_energy_eV_per_atom": -0.914, "energy_above_hull_meV_per_atom": 17, "cohesive_energy_eV_per_atom": 3.15, "band_gap_eV": 2.37, "gap_is_direct": false, "least_direct_gap_eV": 2.43, "density_g_per_cm3": 6.23, "volume_Å3_per_atom": 39.94, "magnetic_order": "none", "formation_energy_with_spin_orbit_eV_per_atom": -0.865, "band_gap_with_spin_orbit_eV": 2.15, "least_direct_gap_with_spin_orbit_eV": 2.23, "dimensions_of_bonding": 2, "is_polar": false, "nearest_neighbours_Å": {"Hf–I": 2.84, "Tl–I": 3.48}, "neighbours": {"Tl": "6 I (3 at 3.48 and 3 at 3.56 Å)", "Hf": "6 I at 2.84 Å [HfI₆ octahedron]", "I": "1 Hf at 2.84 Å and 2 Tl at 3.48 and 3.56 Å"}, "lowest_mixture_of_other_formulas": [{"formula": "HfI4", "space_group": "C2/c", "share_of_atoms": 0.556, "formation_energy_eV_per_atom": -1.024, "structure_is_from": "the Materials Project"}, {"formula": "TlI", "space_group": "Cmcm", "share_of_atoms": 0.444, "formation_energy_eV_per_atom": -0.724, "structure_is_from": "the Materials Project"}], "energy_above_that_mixture_meV_per_atom": -24}, "notes_on_the_results": {"notes": ["DFT reaches this structure both by itself and after a learned potential has taken the relaxation's first steps. No distortion of lower symmetry was looked for, except any that an order of spins or orbitals brings, so the crystal may be unstable against one.", "The crystal's relaxation moved far from the starting structure.", "Through its 6 I, Tl shares edges with 3 Tl and 3 Hf. Through its 6 I, Hf shares edges with 6 Tl.", "The strongest bonds, judged by their lengths, form layers, and the shortest contact between those is I–I at 4.01 Å.", "The crystal lies 17 meV per atom above another structure of this formula, one from Alexandria in space group P2_1/c. That structure has a formation energy of −0.931 eV per atom and 39.3 Å³ per atom, and is listed with 18 atoms in its primitive cell. On its own mesh of k-points, that structure's gap is 2.2 eV in r²SCAN+rVV10.", "No moments survive from a start with parallel spins.", "The band gap is indirect, from a point near k = (0.08, 0.19, 0.25) to Γ. At their nearest, the two edges' k-points lie 0.23 Å⁻¹ apart. The least direct gap lies at a point near k = (0.05, 0.18, 0.27). Here k is in the reciprocal axes of the conventional cell."]}, "run_times": {"relaxation_and_ground_state": ["Our DFT code, r²SCAN+rVV10 single point, 3 runs (9 atoms): from 5 s (16 k-points) to 18 s (25 k-points, spin-polarised) on 4 vCPUs (Intel Xeon), summing to 39 s.", "Our DFT code, r²SCAN+rVV10 relaxation, 3 runs (9 atoms): from 12 s (16 k-points, 2 steps) to 21 s (3×3×3 k-mesh, 8 steps) on 4 vCPUs (Intel Xeon), summing to 51 s.", "Our DFT code, r²SCAN+rVV10 relaxation (9 atoms, 5×5×5 k-mesh, 2 steps): 5 s on 16 vCPUs (Intel Xeon).", "Our DFT code, r²SCAN+rVV10 single point with band energies (9 atoms, 3×3×3 k-mesh, bands at 47 k-points): 10 s on 16 vCPUs (Intel Xeon).", "Our DFT code, r²SCAN+rVV10 single point with band energies, 2 runs (9 atoms, 3×3×3 k-mesh): 15 s (bands at 33 k-points) and 17 s (bands at 30 k-points) on 4 vCPUs (Intel Xeon).", "Our DFT code, r²SCAN+rVV10+SOC single point with band energies, 2 runs (9 atoms, 16 k-points): 5 s (bands at 11 k-points) and 5 s (with a search for the band edges over many further k-points) on 16 vCPUs (AMD EPYC).", "Together these used 15 vCPU-minutes."]}}